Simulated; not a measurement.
{"formula": "Lu5Mg24", "space_group": "I-43m", "property": "electric field gradients and quadrupole couplings", "method": {"name": "r²SCAN", "program": "dft", "known_error": "In our tests on 74 crystals, 83 quadrupole couplings of various elements lay typically 10% from the measured ones, and within 25% four times in five, though small ones can be far off."}, "notes": ["The gradients are for atoms at rest. Vzz is the tensor's principal value of largest size. A coupling is the size of eQVzz/h, for the isotope's tabulated quadrupole moment Q (Stone, IAEA, INDC(NDS)-0833, 2021). A site's number counts its element's sites in the structure's order.", "Spin–orbit coupling is left out, which can move the gradients at and beside Lu. In our tests it moved some heavy elements' by next to nothing, and Bi's in Bi₂Se₃ by over half."], "caution": "Some of these results are doubtful; see the notes after them.", "structure": {"cell": {"a": 11.127}, "sites": [["Lu", "2a", 0, 0, 0], ["Lu", "8c", 0.1853, 0.1853, 0.1853], ["Mg", "24g", 0.0903, 0.0903, 0.7193], ["Mg", "24g", 0.1438, 0.1438, 0.4661]], "relaxed_in": "r²SCAN", "starting_structure": "a calculated one from the Materials Project"}, "values": {"sites": {"Lu1": {"Vzz_1e21_V_per_m2": 0.0}, "Lu2": {"Vzz_1e21_V_per_m2": null}, "Mg1": {"Vzz_1e21_V_per_m2": -0.77, "asymmetry": 0.93, "Vzz_axis": "along ⟨111⟩", "isotope": "25Mg", "quadrupole_coupling_size_MHz": 3.72, "highest_NQR_line_MHz": 0.995}, "Mg2": {"Vzz_1e21_V_per_m2": -0.54, "asymmetry": 0.37, "Vzz_axis": "at 28° to its shortest bond (to Mg)", "isotope": "25Mg", "quadrupole_coupling_size_MHz": 2.59, "highest_NQR_line_MHz": 0.758}}}, "ground_state": {"method": "r²SCAN", "program": "dft", "energy_above_hull_meV_per_atom": 0, "magnetic_order": "none"}, "notes_on_the_results": {"notes": ["In 10²¹ V/m², Vzz comes out as −0.1 (asymmetry 0.00) at Lu2. That isn't given as a value, since it changes much with the k-points.", "Where the asymmetry is near 1, Vzz's sign and axis say little."]}, "run_times": {"this_property": ["r²SCAN single point with electric field gradients, 2 runs (29 atoms): 11 s (5×5×5 k-mesh) and 22 s (6×6×6 k-mesh) on 16 vCPUs (AMD EPYC)."]}}